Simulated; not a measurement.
{"series": "Interstitial N at the dislocations of Si", "what_changes": "the dislocation", "about": "These values are gathered from the members' own records, and the series may have further members that aren't given here. A pair of members is compared in the methods that have both. The methods disagree on it if two put it in opposite orders, each by more than any stated margin, and it's otherwise too close to tell if one is within that margin. Signs are counted likewise. A percentage is null where the mean size is within the margin. Agreement between methods doesn't show that they're right.", "quantities": [{"quantity": "the binding energy at the best place found, with the Fermi level at mid-gap unless a note says otherwise, in eV (positive for attraction)", "methods_and_checks": ["Plane-wave PAW DFT, on periodic arrays of dislocations 1 to 4 nm apart. r²SCAN relaxed the structures, and the other methods are single points. This kind of calculation missed its small check against measurements. In Si, r²SCAN binds neutral O 44% and neutral B 90% more strongly than measured, and neutral Au 53% more weakly, though measurements average over sites. A weaker check of sites, mostly against images of nitride alloys, passed with 9 of 10: in eight cases in GaN, AlN and diamond (four from one experiment) r²SCAN puts the solute on the observed side of the core, as its size alone would, and in GaN it picks the dislocation that gathers more Al, but not the one that gathers more Mg. Binding energies in other hosts, and the charge levels, are unchecked."], "members": [{"member": "30° Shockley partial", "r²SCAN": 1.43, "HSE06": 1.44, "dielectric-dependent r²SCAN hybrid": 1.48}, {"member": "90° Shockley partial (double period)", "r²SCAN": 1.72, "HSE06": 1.73, "dielectric-dependent r²SCAN hybrid": 1.76}, {"member": "90° Shockley partial (single period)", "r²SCAN": 2.25, "HSE06": 2.28, "dielectric-dependent r²SCAN hybrid": 2.3}, {"member": "Frank partial of interstitial type", "r²SCAN": 2.34, "HSE06": 2.36, "dielectric-dependent r²SCAN hybrid": 2.38}, {"member": "Frank partial of vacancy type", "r²SCAN": 2.48, "HSE06": 2.49, "dielectric-dependent r²SCAN hybrid": 2.51}, {"member": "perfect 60° dislocation (glide set)", "note": "In r²SCAN the clean cell would itself take up charge at that Fermi level, so the neutral line isn't the true reference there.", "r²SCAN": 1.94, "HSE06": 1.9, "dielectric-dependent r²SCAN hybrid": 1.99}, {"member": "Lomer edge dislocation", "note": "Its charge is −1 at the core and 0 in the perfect crystal. Its record lists doubts.", "r²SCAN": 1.88, "HSE06": 1.79, "dielectric-dependent r²SCAN hybrid": 1.88}, {"member": "perfect screw dislocation (glide set)", "r²SCAN": 1.94, "HSE06": 1.95, "dielectric-dependent r²SCAN hybrid": 1.98}], "agreement": {"margin": 0.03, "all methods": {"on_each_member's_sign": {"agree": 8, "disagree": 0}, "on_each_pair's_order": {"agree": 27, "disagree": 0, "too_close_to_tell": 1}}, "HSE06 against r²SCAN": {"on_each_member's_sign": {"agree": 8, "disagree": 0}, "on_each_pair's_order": {"agree": 27, "disagree": 0, "too_close_to_tell": 1}, "mean_difference": -0.005, "mean_absolute_difference_as_percent_of_the_mean_size": 1.4, "mean_absolute_difference_in_changes_between_members_as_percent_of_their_mean_size": 9.9}, "dielectric-dependent r²SCAN hybrid against r²SCAN": {"on_each_member's_sign": {"agree": 8, "disagree": 0}, "on_each_pair's_order": {"agree": 27, "disagree": 0, "too_close_to_tell": 1}, "mean_difference": 0.0375, "mean_absolute_difference_as_percent_of_the_mean_size": 1.9, "mean_absolute_difference_in_changes_between_members_as_percent_of_their_mean_size": 4.2}}}]}